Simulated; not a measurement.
{"step": "Si–H + H₂S → Si–SH + H₂", "site": "a dangling bond on Si, backed by three Si (a model of the Pb1 centre)", "place": "0.6 Å into the Si from interface 2, Si(001) under SiO₂", "stack": "SiO₂ on Si(001)", "series": ["a molecule that takes the H off one passivated site (at H136, a dangling bond on Si, backed by three Si (a model of the Pb1 centre)) in a stack of SiO₂ on Si(001), by the molecule"], "model": "The clean cell has 258 atoms and is 12.2 × 12.2 Å in the plane. It repeats 18 Å of Si and 12 Å of amorphous SiO₂, with no vacuum. In the plane the Si has r²SCAN's lattice constant (a = 5.444 Å). The film is one small, fully bonded network of about 2.3 g/cm³, which stands in for the glass. The channel's atoms with one, two and three bonds to O number 2, 6 and 2 at interface 1, and 4, 5 and 2 at interface 2. The cell is one of 48 networks that were annealed by switching bonds under a model of springs, with six H atoms on chosen sorts of site. The learned potential PET-MAD relaxed the lowest, and r²SCAN chose among eight for a low energy, a clean gap, a small field in the channel and a usual density. The cell was aged until 47 anneals and pushes with PET-MAD proposed nothing that r²SCAN put 0.01 eV lower. r²SCAN then relaxed its atoms and its period. A real interface has many local structures, and this is only one.", "method": "Plane-wave PAW DFT in our DFT code, with waves that fade out about a cutoff of 510 eV and end at 561, the one k-point (¼, ¼, ¼) and 0.01 eV of Gaussian smearing. A model of springs sketched routes for this step, with its possible partners and the sides from which they meet. A learned potential followed those, and proposed 2 routes. The meta-GGA r²SCAN took a single point at each one's top, and relaxed the ends of each, with all atoms free in a fixed lattice. It ran a climbing-image nudged elastic band of five inner images on 2 of them, and the one with about the lowest top is given, with a preference for the named bonds and for low ends. The screened hybrid HSE06 then relaxed that route's ends and band again. The values in the double range-separated hybrid HISS are single points on HSE06's structures. The values in r²SCAN+rVV10 and the GGA RPBE are single points on r²SCAN's structures. The periodic images of each stage's fitted dipole are removed by this study's own model of layered dielectrics. Every functional's start, top and end were solved with a search for lower electronic states. This is one step at one site of one model, and another mechanism can be lower. The energies have no vibrations, tunnelling or temperature.", "known_errors": "Against 10 measured activation energies of H₂'s reaction with dangling bonds and of the H's loss, with zero-point terms, HSE06 was 0.35 eV off on average (16% of their size). That missed our marks, but beat predicting no change between like cases. The others' mean misses were: HISS 0.36 eV (17%), r²SCAN 0.39 eV (18%). At the Si and Ge of a channel, its barriers counted from H₂ in the gas were on average 0.33 eV too low (21%), and its energies to free an H atom 0.48 eV too high (18%). Some of the measured barriers count from H₂ dissolved in the oxide, which could move that first error by 0.1 eV (6%) either way. Those are all in Si, SiGe, SiC or SiO₂, and no other material's, passivant's or step's energy was checked. In 162 cases drawn at random, a wider search from another seed found a top over 0.1 eV lower in r²SCAN for 11, by up to 1.05 eV (65% of its barrier). In 124 cases, VASP's r²SCAN barrier on the same structures differed by 0.01 eV on average (0.9%).", "notes": ["In r²SCAN another route's start, with the reactants placed otherwise, lies 0.06 eV under this one's, so the barrier from there is that much higher."], "conventions": "The reaction energy is the end's less the start's. Each is this route's own local minimum, with the reactants or the products side by side, and their lowest form can lie well under it. Atoms keep their numbers in the clean stack, but for added ones and the site's own H, which follow those, and z runs across the layers. Each near atom is given in one periodic image, so a bond may cross the cell's edge. An IAO charge is an atom's charge in our DFT code's intrinsic atomic orbitals.", "bonds_in_HSE06": {"broken": ["Si7–H259", "S260–H262"], "formed": ["Si7–S260", "H259–H262"]}, "barrier_eV": {"HSE06": 1.47, "HISS": 1.71, "r²SCAN": 1.4, "r²SCAN+rVV10": 1.39, "RPBE": 1.23}, "reverse_barrier_eV": {"HSE06": 1.91, "HISS": 2.12, "r²SCAN": 1.87, "r²SCAN+rVV10": 1.86, "RPBE": 1.74}, "reaction_energy_eV": {"HSE06": -0.44, "HISS": -0.41, "r²SCAN": -0.46, "r²SCAN+rVV10": -0.47, "RPBE": -0.51}, "eV over the neutral passivated site alone and H₂S in the gas": {"start": {"HSE06": 1.22, "HISS": 1.1, "r²SCAN": 0.95, "r²SCAN+rVV10": 0.61, "RPBE": 1.96}, "top": {"HSE06": 2.7, "HISS": 2.81, "r²SCAN": 2.35, "r²SCAN+rVV10": 2.0, "RPBE": 3.2}, "end": {"HSE06": 0.78, "HISS": 0.7, "r²SCAN": 0.49, "r²SCAN+rVV10": 0.14, "RPBE": 1.45}}, "agreement_of_the_functionals": {"spread_of_the_barrier": "0.48 eV, or 33% of HSE06's barrier", "all_give_the_reaction_energy_one_sign": true}, "paths": {"HSE06": {"distance_along_it_angstrom": [0.0, 1.16, 2.37, 3.33, 4.29, 5.3, 6.23], "uncorrected_energy_eV": [0.0, 0.21, 1.47, 0.32, -0.15, -0.38, -0.44], "lengths_angstrom": {"Si7–H259": [1.47, 1.48, 1.66, 2.32, 2.83, 3.41, 3.53], "Si7–S260": [3.44, 3.24, 2.53, 2.21, 2.17, 2.16, 2.15], "H259–H262": [1.98, 1.71, 1.01, 0.75, 0.74, 0.74, 0.74], "S260–H262": [1.34, 1.34, 1.63, 2.2, 2.36, 2.41, 2.43]}}, "r²SCAN": {"distance_along_it_angstrom": [0.0, 1.07, 2.37, 3.71, 5.46, 6.38, 7.25], "uncorrected_energy_eV": [0.0, 0.17, 1.4, 0.04, -0.45, -0.43, -0.47], "lengths_angstrom": {"Si7–H259": [1.48, 1.48, 1.67, 2.59, 3.55, 3.07, 3.58], "Si7–S260": [3.46, 3.27, 2.55, 2.2, 2.16, 2.16, 2.16], "H259–H262": [1.98, 1.75, 1.0, 0.74, 0.74, 0.74, 0.74], "S260–H262": [1.34, 1.34, 1.64, 2.3, 2.47, 3.0, 2.46]}}}, "hydrogen's_vibrations_in_r²SCAN": {"moving_atoms_with_all_others_held": ["H259", "H262"], "harmonic_modes_per_cm": {"start": [432, 597, 732, 896, 2219, 2671], "top": ["1131i", 521, 927, 1074, 1430, 1771], "end": [216, 301, 401, 460, 648, 4377]}, "zero_point_energy_to_add_eV": {"barrier": {"H": -0.113, "D": -0.08}, "reverse_barrier": {"H": -0.042, "D": -0.03}, "reaction_energy": {"H": -0.071, "D": -0.05}}}, "rates": {"about": "Estimates as (kT/h) exp(−barrier/kT), with any zero-point term above, and with no entropy or tunnelling. They are for atoms that already lie as at that end, so the supply of a reactant isn't in them. A barrier under 0.15 eV has none, nor has a path with no top between its ends, or an end that is held or that lies over a dip. The isotope ratio is from the harmonic partition functions of the modes above. An error of 0.1 eV is a factor of 18 at 125 °C, and of 6 at 400 °C.", "forward at 125 °C": {"log10_per_second": {"HSE06": -4.3, "HISS": -7.3, "r²SCAN": -3.4, "r²SCAN+rVV10": -3.2, "RPBE": -1.2}, "spread_in_decades": 6.1, "rate_over_that_with_D_for_every_moving_H": 3.1}, "forward at 400 °C": {"log10_per_second": {"HSE06": 3.0, "HISS": 1.2, "r²SCAN": 3.5, "r²SCAN+rVV10": 3.6, "RPBE": 4.8}, "spread_in_decades": 3.6, "rate_over_that_with_D_for_every_moving_H": 2.1}, "reverse at 125 °C": {"log10_per_second": {"HSE06": -10.7, "HISS": -13.4, "r²SCAN": -10.2, "r²SCAN+rVV10": -10.1, "RPBE": -8.6}, "spread_in_decades": 4.8, "rate_over_that_with_D_for_every_moving_H": 2.7}, "reverse at 400 °C": {"log10_per_second": {"HSE06": -0.8, "HISS": -2.4, "r²SCAN": -0.5, "r²SCAN+rVV10": -0.5, "RPBE": 0.4}, "spread_in_decades": 2.8, "rate_over_that_with_D_for_every_moving_H": 2.3}}, "electrons_in_HSE06": {"gap of Si, eV": 1.13, "start": {"iao_charges": {"H259": -0.07, "S260": -0.12, "H261": 0.09, "H262": 0.12, "Si7": 0.0}}, "top": {"iao_charges": {"H259": -0.1, "S260": -0.25, "H261": 0.09, "H262": 0.15, "Si7": 0.17}}, "end": {"iao_charges": {"H259": -0.02, "S260": -0.2, "H261": 0.09, "H262": 0.0, "Si7": 0.09}}}, "ends_in_HSE06": {"start": [{"atom": "H259", "bonds_angstrom": {"Si7": 1.475}}, {"atom": "S260", "bonds_angstrom": {"H262": 1.336, "H261": 1.336}, "bond_angles_degrees": [93.3]}, {"atom": "H261", "bonds_angstrom": {"S260": 1.336}}, {"atom": "H262", "bonds_angstrom": {"S260": 1.336}}, {"atom": "Si7", "bonds_angstrom": {"H259": 1.475, "Si16": 2.344, "Si17": 2.357, "Si8": 2.405}, "bond_angles_degrees": [101.1, 108.2, 109.8, 111.0, 111.9, 114.9]}], "end": [{"atom": "H259", "bonds_angstrom": {"H262": 0.744}}, {"atom": "S260", "bonds_angstrom": {"H261": 1.343, "Si7": 2.153}, "bond_angles_degrees": [91.9]}, {"atom": "H261", "bonds_angstrom": {"S260": 1.343}}, {"atom": "H262", "bonds_angstrom": {"H259": 0.744}}, {"atom": "Si7", "bonds_angstrom": {"S260": 2.153, "Si17": 2.326, "Si16": 2.384, "Si8": 2.406}, "bond_angles_degrees": [94.0, 109.2, 110.1, 110.6, 111.2, 120.7]}]}, "near_atoms_in_HSE06_angstrom": {"start": {"H262": [-0.39, 0.97, -1.0], "H259": [0.19, -0.12, 0.54], "S260": [-1.07, 2.02, -0.53], "Si7": [0.93, 0.36, 1.73], "H261": [-2.05, 1.26, -0.04], "O191": [1.49, 0.52, -1.93], "O215": [-1.25, -1.19, -1.97], "O209": [2.2, -1.77, -0.76], "O204": [-3.07, -0.84, -0.04], "Si143": [-2.79, -0.81, -1.64], "Si160": [2.37, 1.84, -1.59], "Si8": [3.13, 1.11, 1.13], "O205": [1.46, 3.0, -0.97], "Si16": [0.99, -1.59, 3.04], "O240": [-2.99, 0.64, -2.3], "Si17": [-0.14, 2.08, 2.92], "Si6": [1.19, -3.52, 1.71], "O185": [-0.3, -4.05, 1.14], "Si2": [-3.83, -1.17, 1.39], "Si4": [-0.93, 3.96, 1.72], "O257": [-2.48, 3.57, 1.3], "O217": [0.03, 4.59, 0.52], "Si147": [-3.02, 2.0, -3.17], "Si14": [-2.74, -2.78, 2.81], "Si12": [-3.93, 0.86, 2.69], "Si23": [-2.08, 1.41, 4.15], "O242": [-3.19, 3.29, -2.2], "Si5": [-1.79, -4.59, 1.64], "Si3": [-4.01, 3.0, 1.56], "O234": [-4.67, 3.09, 0.07]}, "top, those over 0.1 Å from the start": {"H262": [0.0, 0.0, 0.0], "H259": [0.63, -0.67, 0.42], "S260": [-0.81, 1.41, -0.05], "Si7": [0.81, 0.44, 1.64], "H261": [-1.79, 0.86, 0.68], "O215": [-1.22, -1.3, -1.97], "O209": [2.25, -1.83, -0.86], "O204": [-3.06, -0.94, -0.03], "O205": [1.39, 2.98, -1.06], "Si16": [0.91, -1.54, 2.98], "O240": [-2.83, 0.65, -2.21], "O217": [-0.05, 4.5, 0.47], "Si147": [-2.93, 1.98, -3.11], "O242": [-3.08, 3.24, -2.09]}, "end, those over 0.1 Å from the start": {"H262": [-0.66, -1.58, 0.36], "H259": [-0.76, -2.32, 0.41], "S260": [-0.53, 0.84, 0.12], "Si7": [0.84, 0.53, 1.76], "H261": [-1.57, 0.95, 0.96], "O215": [-1.27, -1.33, -2.03], "O204": [-3.14, -0.93, -0.06], "O205": [1.37, 3.01, -1.12], "Si16": [0.9, -1.55, 2.92], "O240": [-2.75, 0.72, -2.13], "Si17": [-0.13, 2.17, 3.09], "O185": [-0.27, -4.23, 1.18], "O257": [-2.45, 3.4, 1.29], "O217": [-0.05, 4.45, 0.48], "Si147": [-2.92, 2.01, -3.08], "O242": [-3.08, 3.29, -2.09]}}, "other_routes_in_r²SCAN": ["Its top lies 0.02 eV over the given one's."], "run_times": ["r²SCAN relaxation in our DFT code (258 atoms): 66 s on 16 vCPUs (AMD EPYC).", "r²SCAN single point with a search for lower states in our DFT code, 4 runs (258 to 261 atoms): 116 to 256 s each on 16 vCPUs (AMD EPYC).", "sketches of the reaction's routes from a model of springs: 4 s on 2 vCPUs (AMD EPYC).", "searches for saddles and their ends with a learned potential, and not DFT (261 atoms): 67 s on one shared H100.", "r²SCAN single point in our DFT code, 2 runs (261 atoms): 42 to 46 s each on 16 vCPUs (AMD EPYC, Intel Xeon).", "r²SCAN relaxation of a reaction's end in our DFT code, 4 runs (261 atoms): 101 to 282 s each on 16 vCPUs (AMD EPYC, AMD EPYC 9755, Intel Xeon).", "r²SCAN elastic band in our DFT code, 2 runs (261 atoms): 819 to 4,286 s each on 16 vCPUs (AMD EPYC, Intel Xeon).", "HSE06 relaxation in our DFT code (258 atoms): 20 s on one H100.", "HSE06 single point with a search for lower states in our DFT code (258 atoms): 34 s on one H200.", "HSE06 relaxation of a reaction's end in our DFT code, 2 runs (261 atoms): 373 to 514 s each on 16 vCPUs (Intel Xeon 6975P-C).", "HSE06 elastic band in our DFT code (261 atoms): 2,649 s on 32 vCPUs (Intel Xeon).", "HSE06 single point with a search for lower states in our DFT code, 3 runs (261 atoms): 503 to 1,354 s each on 32 vCPUs (AMD EPYC, Intel Xeon).", "HISS single point with a search for lower states in our DFT code, 3 runs (261 atoms): 827 to 925 s each on 32 vCPUs (AMD EPYC, Intel Xeon).", "HISS single point with a search for lower states in our DFT code (258 atoms): 60 s on one H200.", "RPBE single point with a search for lower states in our DFT code, 4 runs (258 to 261 atoms): 65 to 193 s each on 16 vCPUs (AMD EPYC, AMD EPYC 9755, Intel Xeon, Intel Xeon 6975P-C).", "r²SCAN+rVV10 single point with a search for lower states in our DFT code, 4 runs (258 to 261 atoms): 100 to 583 s each on 16 vCPUs (AMD EPYC, Intel Xeon).", "r²SCAN displacements of hydrogen in our DFT code, 3 runs (261 atoms): 561 to 962 s each on 16 vCPUs (AMD EPYC 9755, Intel Xeon, Intel Xeon Platinum 8488C)."]}